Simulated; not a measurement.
{"formula": "Sb2Se3", "space_group": "Pnma", "property": "lattice thermal conductivity", "of": {"temperature_K": 600}, "method": {"name": "the phonons' Boltzmann equation with three-phonon, four-phonon and isotope scattering, and wave-like tunnelling between branches, on forces from r²SCAN+rVV10", "program": "The DFT code, phono3py 4.13 and FourPhonon 1.3, with our own scripts for the force constants", "known_error": "In our tests near 300 K, some in PBEsol, crystals that were too anharmonic for this method or had imaginary modes came out at 0.3 to 4 times the measured value."}, "notes": ["Wavevectors q are in the reciprocal axes of the conventional cell.", "The values leave out spin–orbit coupling.", "The remaining notes are on the crystal's structure and ground state.", "Without spin–orbit coupling, a narrow gap in r²SCAN+rVV10 of a compound of Sb, Te, Hg or Tl can be too wide as well as too narrow."], "caution": "Some of these results are doubtful; see the notes after them.", "values": {"conductivity_W_per_m_K": null}, "structure": {"cell": {"a": 12.011, "b": 3.989, "c": 11.603}, "sites": [["Sb", "4c", 0.0302, 0.25, 0.1709], ["Sb", "4c", 0.3552, 0.25, 0.9615], ["Se", "4c", 0.0531, 0.25, 0.6287], ["Se", "4c", 0.2104, 0.25, 0.306], ["Se", "4c", 0.3721, 0.25, 0.5542]], "relaxed_in": "r²SCAN+rVV10", "starting_structure": "a measured one from the Crystallography Open Database"}, "ground_state": {"method": "r²SCAN+rVV10", "program": "dft", "energy_above_hull_meV_per_atom": 0, "magnetic_order": "none"}, "notes_on_the_results": {"notes": ["The conductivity isn't settled, since at 600 K the calculated widths of its phonons are on average 11.6% of their frequencies, and we trust this perturbation theory only up to 8%. The fitted force constants give no imaginary phonon.", "Much of the heat would pass by tunnelling between modes, which this method overestimates in a crystal of weakly bound layers, chains or molecules. The solution itself came to 0.60 W/(m K), as a mean over directions. That and the figures below may be far off, and count as no values. In our tests, crystals that were too anharmonic mostly came out at 0.4 to 0.9 times their measured conductivities, but CuI at 4 times. The force constants were fitted to the forces in 70 randomly displaced supercells, with Born charges found by perturbation theory with r²SCAN.", "By direction, the solution came to 0.28 W/(m K) along a, 1.02 along b and 0.49 along c. The lowest isn't settled, since much of it is tunnelling between modes, which this method overestimates across weakly bound layers or chains. The middle principal value, 0.49, may be too high, since 52% of it is tunnelling between modes, which this method overestimates across weakly bound chains or molecules.", "The heat capacity is 1.48 MJ/(m³ K). In displacements as large as classical thermal motion's, the cubic forces are 27% of the harmonic ones. The strongest bonds set that figure, which says little of a loosely held atom. Over all the modes, most of which carry little heat, the phonons' widths are on average 11.6% of their frequencies. Four-phonon collisions make 18% of the scattering of those that carry the heat.", "Half of the heat is carried by phonons below 25 cm⁻¹, and nine tenths below 89, in a spectrum that reaches 227. Half is carried by free paths of over 6.7 nm, in modes that hold 0.88% of the heat capacity. Half is carried by phonons that are faster than 1.5 km/s, and half by those that live longer than 4.5 ps. These medians follow whichever modes still carry the heat, so more scattering can raise them.", "By frequency, in steps of 20 cm⁻¹ from zero, the shares of the heat are 33, 36, 10, 8, 5, 2 and 1%, with 5% above 140. By branch, counted from the lowest at each wavevector, the first 6 carry 20, 20, 17, 7, 5 and 3%, and the other 54 together 28%.", "These are the 8 modes with the largest shares of the heat on this mesh of 325 wavevectors, each with its number of equivalent wavevectors, its frequency, speed and lifetime, and their joint share: branch 3 at q = (0, 1/13, 0), ×2, 23 cm⁻¹, 3.5 km/s, 14 ps, 4.7%; branch 3 at q = (1/5, 1/13, 0), ×4, 25 cm⁻¹, 3.2 km/s, 9.0 ps, 3.9%; branch 3 at q = (1/5, 0, 0), ×2, 13 cm⁻¹, 2.2 km/s, 29 ps, 3.3%; branch 2 at q = (0, 0, 1/5), ×2, 12 cm⁻¹, 1.9 km/s, 29 ps, 2.4%; branch 2 at q = (1/5, 0, 0), ×2, 9 cm⁻¹, 1.6 km/s, 41 ps, 2.2%; branch 2 at q = (1/5, 1/13, 1/5), ×8, 17 cm⁻¹, 1.7 km/s, 10 ps, 2.2%; branch 2 at q = (1/5, 0, 1/5), ×4, 13 cm⁻¹, 1.7 km/s, 17 ps, 1.9%; branch 1 at q = (0, 0, 1/5), ×2, 10 cm⁻¹, 1.7 km/s, 27 ps, 1.9%. The modes nearest Γ also stand for the longer waves that the mesh misses, so their shares, and those of the lowest frequencies, depend on the mesh. The four-phonon rates are sampled at random, so the lifetime and share of a mode that is scattered mostly that way can be far off.", "It would be 15% higher without four-phonon scattering, the same with one isotope of each element, and 1% lower by relaxation times, which treat every collision as resisting the flow. Tunnelling between modes gives 41% of it, or 0.24 W/(m K), which is left out of the shares of the heat above. Tunnelling isn't calculated again for any figure in grains, with one isotope or without four-phonon scattering. Our own correction for the longest sound waves, which phono3py's mesh samples poorly, gives 9% of the conductivity. In grains of 100 nm, whose walls scatter every phonon, it is 0.55 W/(m K), or 92% as much.", "At 600 K its phonons are strongly damped. Heat then also shifts their frequencies, which is left out, and can change the value by a third or more.", "A separate calculation of its harmonic spectrum, by frozen waves, found no imaginary mode at its own wavevectors."]}, "run_times": {"this_property": ["Drawing of randomly displaced supercells: 1 s on 4 vCPUs (AMD EPYC).", "r²SCAN+rVV10 single point, 74 runs: from 14 s (60 atoms, 4 k-points) to 54 s (100 atoms, 2×2×2 k-mesh) on 16 vCPUs (AMD EPYC), summing to 41 min.", "r²SCAN DFPT permittivity and Born charges with their ground state (20 atoms, 40 k-points, 240-point k-mesh for the density and further k-points of its own for the field's response): 6.2 min on 16 vCPUs (AMD EPYC).", "phono3py and FourPhonon, phonon Boltzmann transport with three-phonon scattering and randomly sampled four-phonon processes, after a fit of force constants to given forces (20 atoms, 325 three-phonon q-points): 3.5 min on 16 vCPUs (Intel Xeon).", "Together these used 13 vCPU-hours."]}}